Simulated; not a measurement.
{"series": "Capture at the (0/-1) level of interstitials in rock-salt MgO", "what_changes": "the atom that is put in", "about": "These values are gathered from the members' own records, and the series may have further members that aren't given here. A pair of members is compared in the methods that have both. The methods disagree on it if two put it in opposite orders, each by more than any stated margin, and it's otherwise too close to tell if one is within that margin. Signs are counted likewise. A percentage is null where the mean size is within the margin. Agreement between methods doesn't show that they're right.", "quantities": [{"quantity": "the level above the valence band, in eV", "methods_and_checks": ["DFT, in supercells of 120 to 224 sites, with the screened hybrid HSE06, r²SCAN with 1/ε∞ of exact exchange (DD-r²SCAN), the middle-range hybrid HISS and plain r²SCAN. Each has its own band edges and its own curves, along the line between the two charges' minima. A small v is a vacancy. HSE06's levels passed their lab check, missing 55 measured ones, mostly in Si, Ge and GaN, by 0.13 eV on average (10% of the gap), while HISS's and r²SCAN's failed it. HSE06's differences within a host missed by 0.14 eV, nearly their own mean size, its only three in oxides were about 0.4 eV too shallow, and no gate oxide or silicon nitride was checked."], "members": [{"member": "H_i", "note": "0 is never the stable charge.", "HSE06": 4.16, "DD-r²SCAN": 5.27, "HISS": 4.74, "r²SCAN": 3.51}, {"member": "O_i", "note": "-1 is never the stable charge. Its own record has further notes.", "HSE06": 5.2, "DD-r²SCAN": 6.22, "HISS": 5.92, "r²SCAN": 4.23}], "agreement": {"margin": 0.03, "all methods": {"on_each_member's_sign": {"agree": 2, "disagree": 0}, "on_each_pair's_order": {"agree": 1, "disagree": 0}}, "DD-r²SCAN against HSE06": {"on_each_member's_sign": {"agree": 2, "disagree": 0}, "on_each_pair's_order": {"agree": 1, "disagree": 0}, "mean_difference": 1.06, "mean_absolute_difference_as_percent_of_the_mean_size": 22.8, "mean_absolute_difference_in_changes_between_members_as_percent_of_their_mean_size": 8.7}, "HISS against HSE06": {"on_each_member's_sign": {"agree": 2, "disagree": 0}, "on_each_pair's_order": {"agree": 1, "disagree": 0}, "mean_difference": 0.65, "mean_absolute_difference_as_percent_of_the_mean_size": 13.9, "mean_absolute_difference_in_changes_between_members_as_percent_of_their_mean_size": 13.5}, "r²SCAN against HSE06": {"on_each_member's_sign": {"agree": 2, "disagree": 0}, "on_each_pair's_order": {"agree": 1, "disagree": 0}, "mean_difference": -0.81, "mean_absolute_difference_as_percent_of_the_mean_size": 17.3, "mean_absolute_difference_in_changes_between_members_as_percent_of_their_mean_size": 30.8}}}, {"quantity": "the mean of the two charges' relaxation energies, in eV", "methods_and_checks": ["DFT, in supercells of 120 to 224 sites, with the screened hybrid HSE06, r²SCAN with 1/ε∞ of exact exchange (DD-r²SCAN), the middle-range hybrid HISS and plain r²SCAN. Each has its own band edges and its own curves, along the line between the two charges' minima. A small v is a vacancy. These missed their lab check: 20 in HSE06, mostly in GaN, were too large by 0.17 eV on average (53% of their mean), as an offset and not a factor, though changes within a host were good to 28%."], "members": [{"member": "H_i", "note": "0 is never the stable charge.", "HSE06": 1.93, "DD-r²SCAN": 2.14, "HISS": 2.18, "r²SCAN": 1.82}, {"member": "O_i", "note": "-1 is never the stable charge. Its own record has further notes. HSE06's, DD-r²SCAN's, HISS's and r²SCAN's rest on an extended curve.", "DD-r²SCAN": 3.92, "HISS": 4.03}]}, {"quantity": "the classical barrier to capturing an electron, in eV, where the level is in the gap and the curves give one under 2.5", "methods_and_checks": ["DFT, in supercells of 120 to 224 sites, with the screened hybrid HSE06, r²SCAN with 1/ε∞ of exact exchange (DD-r²SCAN), the middle-range hybrid HISS and plain r²SCAN. Each has its own band edges and its own curves, along the line between the two charges' minima. A small v is a vacancy. These missed their lab check: half of 16 in HSE06 were 0.12 to 2.3 eV where the measured activation energy is under 0.09, so a high one doesn't show that the real capture is slow."], "members": [{"member": "H_i", "note": "0 is never the stable charge.", "HSE06": 0.02, "HISS": 0.06, "r²SCAN": 0.01}, {"member": "O_i", "note": "-1 is never the stable charge. Its own record has further notes. HSE06's is 0.2 to 0.4, by where the extension begins. DD-r²SCAN's rests on an extended curve."}]}, {"quantity": "the classical barrier to capturing a hole, in eV, where the level is in the gap and the curves give one under 2.5", "methods_and_checks": ["DFT, in supercells of 120 to 224 sites, with the screened hybrid HSE06, r²SCAN with 1/ε∞ of exact exchange (DD-r²SCAN), the middle-range hybrid HISS and plain r²SCAN. Each has its own band edges and its own curves, along the line between the two charges' minima. A small v is a vacancy. These missed their lab check: half of 16 in HSE06 were 0.12 to 2.3 eV where the measured activation energy is under 0.09, so a high one doesn't show that the real capture is slow."], "members": [{"member": "H_i", "note": "0 is never the stable charge."}, {"member": "O_i", "note": "-1 is never the stable charge. Its own record has further notes."}]}]}